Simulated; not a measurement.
{"material": "amorphous Sn₇Se₉₃", "nominal_atomic_percent": {"Se": 93.0, "Sn": 7.0}, "how_its_cells_were_made": "A learned potential (a NEP) cooled 6 melts of about 100 atoms (starting temperature 1200 K) at 0.7 K/ps, under 0.3 GPa, and another, PET-MAD, annealed them. VASP, in r²SCAN+rVV10 without spin, then relaxed each glass's atoms and volume at 0 K. The melts were cooled under a load, which was chosen to bring six trial glasses near their measured densities. So fast a quench leaves more disorder than a real glass has, and the composition may really crystallise or unmix.", "cell": "Number 2 of 6. One cell's values scatter about the glass's.", "atoms_in_the_cell": {"Se": 93, "Sn": 7}, "structure": {"method": "A learned potential's quench, last relaxed in r²SCAN+rVV10 by our DFT code.", "cubic_cell_side_angstrom": 14.629, "positions_angstrom": {"Se": [[10.27, 8.74, 3.1], [0.4, 7.07, 12.36], [5.32, 3.87, 8.77], [4.4, 5.89, 12.24], [0.44, 8.05, 4.52], [3.41, 7.74, 2.27], [6.76, 13.13, 4.76], [4.59, 0.56, 2.46], [8.77, 14.58, 7.41], [12.76, 11.3, 2.92], [12.54, 10.84, 12.2], [10.17, 7.76, 5.23], [7.89, 0.42, 11.11], [5.13, 10.6, 13.04], [9.08, 3.13, 9.64], [7.0, 2.93, 4.15], [5.85, 0.81, 9.95], [2.65, 1.85, 7.86], [7.79, 3.98, 13.56], [10.41, 14.32, 4.25], [11.47, 10.69, 14.38], [13.61, 5.07, 5.62], [13.74, 12.0, 4.94], [5.1, 11.35, 0.67], [1.97, 13.03, 1.87], [12.66, 9.02, 7.72], [10.82, 3.43, 4.14], [6.54, 13.73, 7.01], [1.79, 9.91, 14.32], [5.28, 1.42, 4.53], [3.02, 8.33, 7.64], [13.72, 4.05, 9.92], [10.57, 7.2, 13.89], [11.08, 8.04, 10.8], [4.62, 5.44, 14.59], [8.2, 3.41, 7.48], [1.68, 10.15, 6.97], [2.57, 11.99, 8.12], [11.48, 1.49, 8.01], [2.3, 3.47, 4.12], [12.37, 8.56, 14.61], [0.9, 6.25, 6.08], [7.59, 10.93, 4.95], [13.93, 14.07, 12.93], [13.31, 4.4, 1.13], [1.87, 12.1, 12.11], [6.92, 5.82, 0.15], [1.93, 14.49, 14.6], [1.79, 1.29, 10.0], [7.57, 8.25, 11.43], [9.69, 13.7, 14.07], [2.18, 8.44, 11.47], [10.02, 13.02, 6.22], [12.58, 1.1, 13.87], [8.11, 6.59, 5.03], [14.23, 1.09, 2.98], [10.03, 6.04, 1.25], [13.2, 8.09, 9.86], [5.67, 4.79, 3.42], [7.52, 12.7, 11.42], [1.87, 5.05, 9.39], [3.96, 5.0, 4.95], [11.82, 11.13, 8.2], [6.97, 6.75, 7.06], [1.37, 3.0, 13.31], [9.37, 11.48, 10.78], [10.43, 11.08, 3.34], [7.81, 13.78, 0.8], [7.04, 2.19, 0.23], [2.44, 9.07, 3.98], [7.32, 11.51, 1.34], [9.46, 10.79, 8.46], [1.95, 0.39, 6.15], [5.7, 8.92, 10.17], [0.5, 11.48, 0.98], [4.2, 12.35, 11.8], [11.21, 5.84, 7.67], [1.68, 7.8, 0.71], [4.1, 5.82, 9.1], [5.64, 9.72, 4.37], [5.18, 2.85, 10.97], [5.21, 1.38, 13.63], [7.87, 6.0, 10.88], [11.04, 3.99, 0.73], [13.52, 0.9, 6.99], [11.45, 14.54, 0.88], [12.35, 13.03, 11.47], [14.13, 1.68, 9.99], [1.27, 10.4, 10.57], [12.2, 4.45, 11.65], [1.98, 3.98, 1.88], [6.25, 10.55, 8.51], [3.4, 13.18, 6.26]], "Sn": [[12.92, 14.44, 4.75], [1.97, 5.01, 11.96], [10.34, 5.57, 10.07], [10.65, 3.54, 6.67], [3.24, 2.04, 0.62], [13.37, 3.48, 3.54], [5.43, 8.82, 6.75]]}}, "density": {"method": "The volume that VASP's r²SCAN+rVV10 gave after the learned potential's quench.", "known_error": "It was about 4% under the measured density in 32 chalcogenide glasses and films.", "g_per_cm3": 4.34}, "thermal_conductivity": {"method": "Calculated by the harmonic theory of Allen and Feldman, in r²SCAN+rVV10 without spin, by our plane-wave PAW DFT code. That relaxed the cell's atoms again at its volume, to 0.003 eV/Å, and found its force constants by perturbation theory, at 300 eV and Γ. They were interpolated to 4×4×4 wavevectors. The long-ranged forces of the Born charges are left out in this cell, where the filled and empty levels at that k-point, which may be a defect's, lie within 0.5 eV, and the levels there are smeared by 0.05 eV. A mode's diffusivity sums its couplings to the others by the heat flux, and we gave that sum's delta function a Gaussian's standard deviation of 0.33 meV, which is four spacings of the lower half of the modes. The modes have Bose–Einstein statistics, and the structure is frozen at every temperature. Anharmonicity, the long free paths of sound waves, any electrons' heat and a film's interfaces are left out.", "known_error": "It usually reads low, and it failed its check on changes. For about 35 chalcogenide glasses and films at room temperature, it gave a median of about 0.75 of the measured value, and 0.6 to 1.15 for eight in ten. Most bulk selenides read about 0.7, as did Ge₂Sb₂Te₅, the best-measured film, while one laboratory's films and two Te-rich glasses mostly read high. It followed the changes among bulk Ge–Ga–Se glasses, but among like tellurides it did worse than assuming none. Other temperatures are unchecked, and many such glasses soften or crystallise below 600 K.", "at_300_k_w_per_m_k": 0.136, "along_x_y_and_z_at_300_k_w_per_m_k": [0.136, 0.158, 0.113], "by_temperature_w_per_m_k": {"100 K": 0.126, "150 K": 0.132, "200 K": 0.134, "250 K": 0.135, "300 K": 0.136, "400 K": 0.136, "500 K": 0.137, "600 K": 0.137}}, "run_times": ["r²SCAN+rVV10 relaxation, perturbation theory and Allen–Feldman sums in our DFT code (100 atoms): 1,003 s on 16 vCPUs (AMD EPYC)."]}